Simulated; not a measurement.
{"formula": "YbCo3", "space_group": "R-3m", "property": "plasma frequency and Fermi velocity", "method": {"name": "r²SCAN", "program": "The DFT code and BoltzTraP2 26.3.1", "known_error": "In our tests on 28 metals, its plasma frequencies missed the measured ones by 13% in the median and were mostly too high, most of all in the magnets Fe and FeSn, at 1.7 and 2.6 times the measured."}, "notes": ["BoltzTraP2 interpolated the bands from 968 irreducible k-points. The sums over the Fermi surface are at 300 K, without spin–orbit coupling. The plasma frequency is Drude's, unscreened. All electrons are taken to have one mean free path λ, which isn't calculated. Correlations that make electrons heavier are left out.", "These are the figures of the magnetic order that is given, and can change much with that order.", "The remaining notes are on the crystal's structure and ground state.", "r²SCAN binds trivalent Yb too weakly, by about 0.6 eV for each Yb atom beyond its usual error, and divalent YbCl₂ by 0.4, in our tests against measurement. It also puts Yb's filled 4f levels too high, which narrows the gap of a compound of divalent Yb or closes it.", "r²SCAN can give a metal moments that are too large, or that the real one lacks, and can choose the wrong order."], "caution": "The crystal's structure or ground state is in some doubt; see the notes after the results.", "values": {"plasma_frequency_eV": 3.07, "rms_fermi_velocity_1e5_m_per_s": 2.18, "resistivity_times_mean_free_path_1e-16_ohm_m2": 18.2, "lowest_plasma_frequency_eV": 2.69, "highest_plasma_frequency_eV": 3.24, "resistivity_times_mean_free_path_along_best_axis_1e-16_ohm_m2": 16.5, "resistivity_times_mean_free_path_along_worst_axis_1e-16_ohm_m2": 23.0, "spin_polarisation_of_current_percent": 71}, "structure": {"cell": {"a": 5.043, "c": 23.395}, "sites": [["Yb", "3a", 0, 0, 0], ["Yb", "6c", 0, 0, 0.1425], ["Co", "3b", 0, 0, 0.5], ["Co", "6c", 0, 0, 0.3318], ["Co", "18h", 0.1679, 0.8321, 0.252]], "relaxed_in": "r²SCAN", "starting_structure": "a calculated one from the Materials Project"}, "ground_state": {"method": "r²SCAN", "program": "dft", "energy_above_hull_meV_per_atom": 0, "magnetic_order": "ferromagnetic"}, "notes_on_the_results": {"notes": ["The plasma frequency is 3.24 eV in the ab plane and 2.69 along c, with a root mean square of 3.07.", "The resistivity times λ is 16.5 × 10⁻¹⁶ Ω m² in the ab plane and 23.0 along c, with a harmonic mean of 18.2.", "The mean plasma frequency is 2.84 eV for the majority spin and 1.18 eV for the minority spin, which add in squares. In these sums the two spins have 0.14 and 0.95 states per eV and atom, with root-mean-square velocities of 5.61 and 0.89 × 10⁵ m/s. With one relaxation time, the current's spin polarisation is 71%, in favour of the majority spin.", "The remaining notes are on the crystal's structure and ground state.", "Spin–orbit coupling takes the ground state's density of states at the Fermi level from 1.02 to 1.45 per eV per atom. So large a change may come from a sharp peak, and is then unreliable."]}, "run_times": {"this_property": ["r²SCAN single point with band energies, 14 runs (12 atoms, 500 k-points, spin-polarised): from 81 s (bands at 58 k-points) to 2.3 min (bands at 242 k-points) on 16 vCPUs (AMD EPYC), summing to 28 min.", "BoltzTraP2, band interpolation and Boltzmann transport, 4 runs (12 atoms, 35 bands): from 24 s (396 irreducible k-points) to 30 s (968 irreducible k-points) on 4 vCPUs (AMD EPYC), summing to 1.8 min.", "Together these used 7.5 vCPU-hours."]}}